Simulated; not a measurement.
{"title": "Infrared bands before and after a step. H* + H* → H₂(g), at two top atoms that face each other across a trough (Ge–H and Ge–H) on H-covered Si(110)", "sort": "recombinative desorption", "process": "epitaxy on Si from the vapour, or its doping, pretreatment or contamination", "equation": "H* + H* → H₂(g)", "surface": "H-covered Si(110): unreconstructed. Each dangling bond bears H. The site is two top atoms that face each other across a trough (Ge and Ge), which each bear H. In the equation, * marks a group on the surface.", "series": [{"series": "recombinative desorption, as the site changes (reaction: H* + H* → H₂(g); crystal: Si; face: (110); cover of the other sites: H; site's atoms: Ge and Ge)", "what_changes": "the site", "here": "at two top atoms that face each other across a trough (Ge–H and Ge–H)"}, {"series": "recombinative desorption, as the site's atoms change (reaction: H* + H* → H₂(g); crystal: Si; face: (110); cover of the other sites: H; site: two top atoms that face each other across a trough)", "what_changes": "the site's atoms", "here": "at two top atoms that face each other across a trough (Ge–H and Ge–H)"}, {"series": "recombinative desorption, as the reaction changes (crystal: Si; face: (110); cover of the other sites: H; site: two top atoms that face each other across a trough; site's atoms: Ge and Ge)", "what_changes": "the reaction", "here": "H* + H* → H₂(g), at two top atoms that face each other across a trough (Ge–H and Ge–H)"}], "method": {"structures": "The slab has 5 atomic layers, and was built at the bulk's r²SCAN+rVV10 lattice constants. Its lowest layer is held, as is the underside's ending of H. The top's reconstruction and cover were chosen, and weren't tested against others. A learned potential (or in a few steps a rule) proposed the step's product, and r²SCAN+rVV10 in our DFT code relaxed it and the surface before the step. Lower forms may exist. The periodic cell is 11.53 by 10.87 Å at 90°, with about 10 Å of vacuum along z. For this record each method relaxed all but the 24 held atoms again, in that same cell, by our quasi-Newton optimiser on VASP's forces, to 0.015 eV/Å unless a doubt says otherwise.", "dft": "Plane-wave PAW DFT in VASP 6.6.1, with a cutoff of 520 eV, a 2×2 mesh of k-points shifted from Γ by 0.5 and 0.5 of a step, Gaussian smearing of 0.02 eV, a dipole correction, and no spin unless a note says so. A value is r²SCAN+rVV10's unless it names another method.", "vibrations": "Each method's force constants are from central differences of its forces, at ±0.03 Å, or ±0.015 Å for an H on C, N, O, F or another H. Only the atoms whose positions are listed move: the added and the reacting groups, some other groups whose bond to H the step stretches, shortens or turns, and some of the atoms that hold them. The others are held in place, and atoms that a translation of the slab relates share their constants.", "bands": "A band gathers nearby modes with one assignment, and gives their summed intensity and their mean wavenumber, weighted by the intensities of r²SCAN+rVV10's modes. Another method's modes, and those with every moving H replaced by D, are matched by overlap, and left out where that is poor. Modes under 300 cm⁻¹ aren't given, nor the slab's own, nor most that are dark because like groups move out of phase. A band's coupling is the kinetic energy that the held neighbours would have as free masses, as a share of its own. It's stated from 4%, where the band is less sure, and the band is left out from 8%, or from 30% for a ligand's own motion. Some that are given still lie among the slab's own phonons, and would mix with them.", "assignments": "Our code makes the assignments, by each bond's share of the potential energy and the bends' kinetic energies. Shares are rough for bends, and for bonds in a ring or a bridge, so a name with a share under half is unsure too. “On” lists a group's bonded neighbours, and a dash says nothing of a bond's order. A force constant is the Cartesian one between the bond's two atoms, along the bond, and not a valence one.", "intensities": "An intensity is the usual double-harmonic one, per mole of cells, for only the named directions of the field. The normal one is from the slope of the whole cell's dipole, so it includes the slab's screening, and is that for a field in the vacuum. That slope is found from the forces in fields of ±0.1 V/Å. The in-plane one sums both directions, from PBEsol's Born charges by perturbation theory, with no dipole correction. These are rough on so few k-points, and what their sum misses zero by is taken off the slab's own heavy atoms. ", "anharmonicity": "“With anharmonicity” is an estimate for stretches of H, which takes each bond as a Morse oscillator whose exponent is from DFT's forces at ±0.06 Å, with one exponent for all of a carbon's H. It's rough for hydrogen-bonded groups."}, "known_errors": ["Against 31 measured bands of groups on semiconductors, r²SCAN+rVV10's wavenumbers (with anharmonicity for stretches of H, and otherwise harmonic) are a median 0.6% off, or 12 cm⁻¹, with 12 too high. 30 are within 6%, and the worst is 7% off. Of 23 differences of 20 cm⁻¹ or more between like bands, 23 have the right sign, and their median error is 30%. That passed our marks, which were a median of 2.5%, nine in ten within 6%, four signs in five, and differences to 50%.", "Intensities weren't checked on surfaces. In 21 measured bands of 8 small gases, r²SCAN+rVV10's are a median 18% off, and lie between 0.7 and 1.6 times the measured ones, which are themselves unsure by 10 to 20%.", "On 10 structures, letting one more shell of atoms move moved the bands above 1200 cm⁻¹ by a median of under 0.1% (at most 0.9%), and moved or split the lower ones by a median 0.7% (at most 7.4%). The former's intensities of over 10 km/mol changed by a median of under 1% (at most 87%).", "On 10 structures, a cutoff of 800 eV with finer grids (or on a metal a finer k-mesh and semicore shells) moved the bands above 1200 cm⁻¹ by a median 0.4% (at most 0.9%), and moved or split the lower ones by a median 0.2% (at most 2.1%). The former's intensities of over 10 km/mol changed by a median 3% (at most 25%).", "Wavenumbers are unscaled, and are for this one structure at rest, with its periodic images moving in phase. Overtones, Fermi resonances, line widths, temperature, other conformers and sites, and coupling to groups that are held are all left out."], "before_the_step": {"moving_atoms": "Ge₂H₂", "modes_given": "6 of 12", "bands": [{"assignment": "Ge–H stretch of GeH on three Si", "at": "Ge5 Ge8", "modes": 2, "harmonic_per_cm": {"r²SCAN+rVV10": 2060, "rev-vdW-DF2": 1975, "PBEsol": 2003}, "range_per_cm": [2060, 2068], "by_field_per_cm": {"normal": 2068, "in_plane": 2060}, "with_anharmonicity_per_cm": 1980, "harmonic_with_D_per_cm": 1466, "normal_intensity_km_per_mol": {"r²SCAN+rVV10": 31, "rev-vdW-DF2": 30, "PBEsol": 25}, "in_plane_intensity_km_per_mol": {"PBEsol": 270}, "bond_Å": {"r²SCAN+rVV10": 1.541, "rev-vdW-DF2": 1.555, "PBEsol": 1.548}, "force_constant_eV_per_Å2": 14.8}, {"assignment": "bend of GeH on three Si", "at": "Ge5 Ge8", "modes": 4, "harmonic_per_cm": {"r²SCAN+rVV10": 578, "rev-vdW-DF2": 555, "PBEsol": 548}, "range_per_cm": [571, 586], "harmonic_with_D_per_cm": 413, "normal_intensity_km_per_mol": {"r²SCAN+rVV10": 1.9, "rev-vdW-DF2": 2.1, "PBEsol": 1.4}, "in_plane_intensity_km_per_mol": {"PBEsol": 970}}], "agreement": "rev-vdW-DF2's wavenumbers lie a mean 4.1% below r²SCAN+rVV10's. PBEsol's wavenumbers lie a mean 4.0% below r²SCAN+rVV10's.", "positions_Å": "Ge5 5.77 2.70 13.65; Ge8 3.84 6.81 13.65; H83 5.77 3.61 14.90; H84 3.84 5.91 14.90"}, "difference_spectrum": {"about": "r²SCAN+rVV10's harmonic spectrum of the moving groups alone, after the step less before, for a field along the normal, with Gaussian lines 20 cm⁻¹ wide at half height. These are its largest peaks above 950 cm⁻¹ that come from the bands given, each as the km/mol of one line of the same height. A band that only shifts makes a loss beside a gain, though one of the two can be too low or too weak to be listed. Gases aren't included. Nor are any groups that were held, whose intensities can change by as much or more, as an adsorbate screens or turns them.", "peaks": [{"per_cm": 2068, "loss": 31, "mostly": "Ge–H stretch of GeH on three Si"}]}, "notes": ["No bands were calculated after the step, where the reacting site has only bare atoms."], "run_times": ["r²SCAN+rVV10 relaxation in VASP, after a rough warm-up in PBEsol (84 atoms): 765 s on 32 vCPUs (AMD EPYC).", "r²SCAN+rVV10 force constants and dipole derivatives by finite differences in VASP, after a rough warm-up in PBEsol (84 atoms): 4,179 s on 32 vCPUs (AMD EPYC).", "r²SCAN+rVV10 forces in two fields along the normal in VASP, after a rough warm-up in PBEsol (84 atoms): 449 s on 32 vCPUs (AMD EPYC).", "rev-vdW-DF2 relaxation in VASP, after a rough warm-up in PBEsol (84 atoms): 510 s on 16 vCPUs (AMD EPYC).", "rev-vdW-DF2 force constants and dipole derivatives by finite differences in VASP, after a rough warm-up in PBEsol (84 atoms): 4,548 s on 16 vCPUs (AMD EPYC).", "rev-vdW-DF2 forces in two fields along the normal in VASP, after a rough warm-up in PBEsol (84 atoms): 400 s on 16 vCPUs (AMD EPYC).", "PBEsol relaxation in VASP, after a rough warm-up in PBEsol (84 atoms): 330 s on 16 vCPUs (AMD EPYC).", "PBEsol force constants and dipole derivatives by finite differences in VASP, after a rough warm-up in PBEsol (84 atoms): 2,679 s on 16 vCPUs (Intel Xeon).", "PBEsol Born charges by perturbation theory in VASP, after a rough warm-up in PBEsol (84 atoms): 1,329 s on 16 vCPUs (Intel Xeon).", "PBEsol forces in two fields along the normal in VASP, after a rough warm-up in PBEsol (84 atoms): 501 s on 16 vCPUs (AMD EPYC)."]}